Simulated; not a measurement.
{"formula": "K2Hf(BO3)2", "space_group": "R-3m", "property": "Bader charges", "method": {"name": "r²SCAN, with Bader's analysis of the density", "program": "our DFT code", "known_error": "In our tests on over 100 crystals, our DFT code's and VASP's mean charges of an element differed by 0.01 e in the median, and by about 0.3 e at most, in perchlorates, where our DFT code's match a calculation with all the electrons."}, "notes": ["A Bader charge is not an oxidation state: in a salt it's usually smaller, and in an alloy it also counts how the atoms share the space.", "Our own script averages the atoms' charges, and gives any maximum of the density on a bond between two like atoms of a non-metal or metalloid to those atoms.", "The values leave out spin–orbit coupling.", "The remaining notes are on the crystal's structure and ground state.", "The gap in r²SCAN is typically 20 to 30% too narrow, by our tests."], "values": {"mean_charges_e": {"K": 0.86, "Hf": 2.79, "B": 2.42, "O": -1.56}, "mean_basin_volumes_Å3": {"K": 17.5, "Hf": 9.9, "B": 1.6, "O": 15.3}}, "structure": {"cell": {"a": 5.273, "c": 17.444}, "sites": [["K", "6c", 0, 0, 0.2098], ["Hf", "3a", 0, 0, 0], ["B", "6c", 0, 0, 0.4034], ["O", "18h", 0.1507, 0.8493, 0.596]], "relaxed_in": "r²SCAN", "starting_structure": "a calculated one, made by putting other elements into a structure from the Materials Project or the Crystallography Open Database and relaxing it with the learned potential PET-OMat"}, "ground_state": {"method": "r²SCAN", "program": "our DFT code", "energy_above_hull_meV_per_atom": 0, "magnetic_order": "none"}, "run_times": {"this_property": ["Our DFT code, r²SCAN single point with Bader charges (11 atoms, 245 k-points): 9 s on 4 vCPUs (AMD EPYC)."]}}